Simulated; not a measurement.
{"title": "In(CH₃)₃(g) → In(CH₃)₂* + CH₃*, at the two atoms of one dimer (bare Ga and bare P) on GaP(001)-2×4 with mixed dimers", "sort": "dissociative adsorption", "process": "epitaxy on GaP from the vapour, or its doping, pretreatment or contamination", "equation": "In(CH₃)₃(g) → In(CH₃)₂* + CH₃*", "surface": "GaP(001)-2×4 with mixed dimers: one Ga–P dimer on a whole layer of paired Ga atoms. It is clean. The site is the two atoms of one dimer (Ga and P), which are bare. In the equation, * marks a group on the surface.", "molecules": ["trimethylindium"], "series": [{"series": "dissociative adsorption, as the crystal changes (reaction: In(CH₃)₃(g) → In(CH₃)₂* + CH₃*; face: (001)-2×4 with mixed dimers; cover of the other sites: none; site: the two atoms of one dimer)", "what_changes": "the crystal", "here": "GaP, at the two atoms of one dimer (bare Ga and bare P)"}, {"series": "dissociative adsorption, as the reaction changes (crystal: GaP; face: (001)-2×4 with mixed dimers; cover of the other sites: none; at the two atoms of one dimer (bare Ga and bare P))", "what_changes": "the reaction", "here": "In(CH₃)₃(g) → In(CH₃)₂* + CH₃*"}, {"series": "dissociative adsorption, as the face changes (reaction: In(CH₃)₃(g) → In(CH₃)₂* + CH₃*; crystal: GaP; cover of the other sites: none)", "what_changes": "the face", "here": "(001)-2×4 with mixed dimers, at the two atoms of one dimer (bare Ga and bare P)"}], "method": {"slab": "The slab has 7 atomic layers, and was built at the bulk's r²SCAN+rVV10 lattice constants. Its lowest two layers are held, as is the underside's ending of H on three dangling bonds in four. The top's reconstruction and cover were chosen, and weren't tested against others. For this record DFT relaxed all but the 56 held atoms of the slab's 124 (Ga₅₀P₅₀H₂₄), in a periodic cell of 15.38 by 15.38 Å at 90° (2.36 nm²) that is 27.5 Å high.", "dft": "Plane-wave PAW DFT in our DFT code, with a cutoff of 510 eV (around which the plane waves fade out), the single k-point (0.25, 0.25), Gaussian smearing of 0.02 eV and a dipole correction. Each gas is one molecule in a box, at the same cutoff. Structures were converged on r²SCAN+rVV10's own forces, to 0.03 eV/Å unless a doubt says otherwise, by our optimiser, in which a learned potential only chooses the next point. Each energy is then a single point with a search for lower electronic states, magnetic ones included. The values in HSE06-D3(BJ), rev-vdW-DF2, RPBE and ωB97M-V are such single points on r²SCAN+rVV10's structures, and not those methods' own minima or saddles. RPBE has no dispersion term, so can put a state that dispersion binds, as it does a large adsorbed molecule, far too high.", "search": "Paths were searched with the potential PET-MAD (PET-MAD-S 1.6, learned from r²SCAN without spin), with D3(BJ) added. From 2 choices of reacting atoms it relaxed 102 poses with the bonds half made, tried to climb from 16 of them to saddles, and drove the bonds from 10 other starts, and found 9 paths, repeats included. The choices were of these sorts: In(CH₃)₂ goes to the Ga atom and CH₃ to the P atom; In(CH₃)₂ goes to the P atom and CH₃ to the Ga atom. One of the lowest paths was then tried in DFT. A lower path, or another reaction altogether, may exist. Any barrier between the gas and the path's start wasn't searched for in DFT.", "zero_point_terms": "They are harmonic, from the vibrations of 19 atoms at and around the reacting bonds, with all the others held. Each is for r²SCAN+rVV10's own states, and needn't suit a method whose value is between others."}, "known_errors": ["This sort of step missed our check against measurements. Against 3 measured activation energies of hydrides' and HCl's sticking on Si(001) and Ge(001), with zero-point terms added and the lowest of our mechanisms for each, r²SCAN+rVV10 was off by 0.33 eV on average (98% of their mean size), and too low in each. On the same structures the error was 0.26 eV (77%) in HSE06-D3(BJ), 0.21 eV (62%) in rev-vdW-DF2, 0.19 eV (57%) in RPBE. An apparent activation energy of sticking is only a rough measure of the saddle's energy from the gas.", "In 94 random steps of this kind, a second search with two to four times the tries found a path more than 0.1 eV lower, or one with no barrier, in 6, where barriers averaged 1.0 eV. Six slower ones hadn't ended, and neither search can find a mechanism that wasn't among its routes.", "On our structures, mostly of non-metals, VASP's single points repeated 133 of r²SCAN+rVV10's barriers to 0.008 eV on average (1% of their mean size), and 159 reaction energies to 0.012 eV (1%). A finer k-mesh moved such values by under 0.01 eV on average (under 1%), and by 0.17 eV at most.", "Energies are electronic ones, extrapolated to no smearing, with no zero-point, thermal or entropy terms and no spin–orbit coupling. They hold for this slab and coverage, and the slab's size wasn't varied for this case."], "doubts": ["Some of these results are doubtful; see the notes after them."], "reacting_bonds": {"site_and_mechanism": "In(CH₃)₂ goes to the P atom and CH₃ to the Ga atom", "bonds_to_form": ["In125–P3", "C126–Ga2"], "bonds_to_break": ["In125–C126"]}, "outcome": "No barrier was found along this path. DFT followed it downhill to the reacted state. It starts 0.34 eV below the reactants apart, with the gas's nearest atom 3.4 Å from one of the surface's. The gas can also stay whole, as the adsorbed complex, and the barrier from that is unknown.", "values": [{"quantity": "barrier from the path's start to its end", "definition": "No saddle was found, in r²SCAN+rVV10. The other methods didn't test that.", "eV": {"r²SCAN+rVV10": 0.0}}, {"quantity": "adsorption energy", "definition": "The energy of the adsorbed complex less that of the reactants apart. It's negative where the gas binds, before it reacts. Only places near the reacting sites were searched.", "eV": {"r²SCAN+rVV10": -0.96, "HSE06-D3(BJ)": -1.08, "rev-vdW-DF2": -0.79, "RPBE": -0.12, "ωB97M-V": -0.91}, "agreement": "The slab's 4 methods with dispersion agree on the sign, and span 0.29 eV, or 30% of r²SCAN+rVV10's value. RPBE, without dispersion, has the same sign as r²SCAN+rVV10.", "zero_point_term_to_add_eV": {"r²SCAN+rVV10": 0.03}}, {"quantity": "reaction energy", "definition": "The energy of the path's end less that of the reactants apart. It's negative where the step releases energy. The product is the minimum in which this path ends, and may not be the lowest.", "eV": {"r²SCAN+rVV10": -1.64, "HSE06-D3(BJ)": -1.74, "rev-vdW-DF2": -1.41, "RPBE": -0.87, "ωB97M-V": -1.6}, "agreement": "The slab's 4 methods with dispersion agree on the sign, and span 0.33 eV, or 20% of r²SCAN+rVV10's value. RPBE, without dispersion, has the same sign as r²SCAN+rVV10.", "zero_point_term_to_add_eV": {"r²SCAN+rVV10": 0.05}}, {"quantity": "reaction energy to the lowest product found", "definition": "The same equation's energy, to the lowest product of a separate search over sites and conformers, which a learned potential proposed and DFT relaxed. No path to that product was calculated. This case's series take this value. Its route or site, before it relaxed: In(CH₃)₂ goes to the P atom and CH₃ to the Ga atom. In it Ga2 is bonded to C126, Ga11, Ga10 and P3; P3 is bonded to Ga15, Ga14, In125 and Ga2; In125 is bonded to C134, C130 and P3; C126 is bonded to H129, H127, H128 and Ga2. It's the lower of the two in r²SCAN+rVV10, but in RPBE the product of the plain reaction energy lies lower.", "eV": {"r²SCAN+rVV10": -1.73, "HSE06-D3(BJ)": -1.88, "rev-vdW-DF2": -1.51, "RPBE": -0.82, "ωB97M-V": -1.7}, "agreement": "The slab's 4 methods with dispersion agree on the sign, and span 0.37 eV, or 21% of r²SCAN+rVV10's value. RPBE, without dispersion, has the same sign as r²SCAN+rVV10."}], "states": {"about": "All of these are r²SCAN+rVV10's, unless a key names another method. An atom's number is its place in the cell, and a bonded neighbour is any atom within about 1.3 times the sum of the covalent radii, which at a saddle can be a mere contact. Energies count from the surface before the step, with any arriving gas far away. A slab's gap and edges are those of the whole thin slab at its k-points, surface states and underside included, so they aren't the material's own. Those points omit Γ, so they can overstate even the slab's gap, and serve only to compare states. Where a molecule has no bound empty level, its LUMO is a state of its box. The dipole is the whole cell's, and is positive where its positive end is on top.", "in_order": [{"state": "the surface before the step", "is": "a minimum", "bonded_neighbours_Å": {"Ga2": "P3 2.37, Ga11 2.51, Ga10 2.51", "P3": "Ga2 2.37, Ga15 2.39, Ga14 2.39"}, "bader_charges_e": {"Ga2": 0.42, "P3": -0.79}, "gap_eV": {"r²SCAN+rVV10": 1.48, "HSE06-D3(BJ)": 1.94}, "band_edges_from_the_vacuum_eV": {"r²SCAN+rVV10": {"highest_filled": -4.89, "lowest_empty": -3.41}, "HSE06-D3(BJ)": {"highest_filled": -5.05, "lowest_empty": -3.11}}, "dipole_e_Å": -0.3}, {"state": "the arriving gas", "is": "a molecule of InC₃H₉", "lengths_Å": {"In125–C126": 2.17}, "bonded_neighbours_Å": {"In125": "C134 2.17, C130 2.17, C126 2.17", "C126": "H128 1.09, H129 1.09, H127 1.09, In125 2.17"}, "bader_charges_e": {"In125": 1.23, "C126": -0.38}, "homo_lumo_gap_eV": {"r²SCAN+rVV10": 4.76, "HSE06-D3(BJ)": 5.4}}, {"state": "the adsorbed complex", "is": "a minimum off the path, the lowest that was found with the gas whole and none of the step's bonds parted, which may lie at another site", "energy_eV": -0.96, "lengths_Å": {"In125–C126": 2.23, "In125–P3": 2.77, "H128–Ga4": 2.45}, "bonded_neighbours_Å": {"P3": "Ga14 2.40, Ga15 2.40, Ga2 2.41, In125 2.77", "Ga4": "P1 2.41, Ga19 2.50, Ga18 2.51", "In125": "C130 2.17, C134 2.19, C126 2.23, P3 2.77", "C126": "H127 1.09, H128 1.09, H129 1.09, In125 2.23", "H128": "C126 1.09"}, "bader_charges_e": {"P3": -0.88, "Ga4": 0.49, "In125": 1.22, "C126": -0.4, "H128": -0.03, "sum over the atoms from the gas": -0.12}, "gap_eV": {"r²SCAN+rVV10": 1.49, "HSE06-D3(BJ)": 1.95}, "dipole_e_Å": -0.56}, {"state": "the path's start", "is": "no minimum, but the point from which DFT's free relaxation began, as the potential's search placed it", "energy_eV": -0.34, "lengths_Å": {"In125–P3": 4.02, "C126–Ga2": 3.69, "In125–C126": 2.18}}, {"state": "the path's end", "is": "a minimum", "energy_eV": -1.64, "lengths_Å": {"In125–P3": 2.51, "C126–Ga2": 1.99, "In125–C126": 3.28}, "bonded_neighbours_Å": {"Ga2": "C126 1.99, P3 2.51, Ga11 2.53, Ga10 2.53", "P3": "Ga15 2.40, Ga14 2.41, Ga2 2.51, In125 2.51", "In125": "C134 2.15, C130 2.16, P3 2.51", "C126": "H128 1.09, H127 1.09, H129 1.10, Ga2 1.99"}, "bader_charges_e": {"Ga2": 0.67, "P3": -0.94, "In125": 1.17, "C126": -0.39, "sum over the atoms from the gas": 0.01}, "gap_eV": {"r²SCAN+rVV10": 1.49, "HSE06-D3(BJ)": 1.95}, "dipole_e_Å": 0.07}]}, "structures": {"about": "Positions in Å of the reacting groups and the atoms that hold them, with the vacuum along +z. The slab is periodic in its plane, so two bonded atoms may be printed a cell apart. The minima and saddles are r²SCAN+rVV10's.", "the path's start": "Ga2 7.74 6.75 14.76; P3 7.75 9.10 15.15; Ga10 5.62 5.81 13.80; Ga11 9.88 5.83 13.81; Ga14 5.93 9.53 13.64; Ga15 9.56 9.52 13.64; In125 7.93 7.62 18.88; C126 6.30 6.37 18.14; H127 5.69 6.92 17.42; H128 6.66 5.46 17.67; H129 5.66 6.10 18.98; C130 9.99 7.26 18.31; H131 10.29 7.97 17.53; H132 10.65 7.40 19.17; H133 10.12 6.25 17.92; C134 7.50 8.96 20.54; H135 7.65 8.39 21.46; H136 8.18 9.81 20.56; H137 6.47 9.32 20.53", "the path's end": "Ga2 7.75 6.54 15.24; P3 7.75 9.03 14.87; Ga10 5.76 5.83 13.84; Ga11 9.74 5.86 13.83; Ga14 5.79 9.55 13.56; Ga15 9.69 9.53 13.55; In125 7.91 9.66 17.29; C126 7.75 6.38 17.23; H127 6.87 6.86 17.66; H128 7.73 5.33 17.52; H129 8.65 6.82 17.66; C130 9.96 9.83 17.95; H131 10.35 10.79 17.61; H132 10.05 9.77 19.03; H133 10.54 9.04 17.48; C134 6.05 9.93 18.35; H135 6.06 9.36 19.28; H136 5.92 10.99 18.59; H137 5.22 9.60 17.73"}, "notes_on_the_results": {"doubts": ["Off the path, the search met a minimum at -1.32 eV in r²SCAN+rVV10, in which bonds have already changed (In125–C130 parted). So there may be an easier way, and no value counts from it."]}, "run_times": ["relaxations with the learned potential PET-MAD and D3(BJ) (124 atoms): 48 s on 8 vCPUs (Intel Xeon).", "search for the step's paths with the learned potential PET-MAD and D3(BJ) (137 atoms): 1,916 s on 16 vCPUs (AMD EPYC).", "r²SCAN+rVV10 relaxation in our DFT code, with the learned potential PET-MAD choosing the steps, 7 runs (124 to 137 atoms): 107 to 496 s each on 16 vCPUs (AMD EPYC, Intel Xeon, Intel Xeon Platinum 8488C).", "r²SCAN+rVV10 single point in our DFT code, with a search for lower electronic states, 9 runs (124 to 137 atoms): 155 to 480 s each on 16 vCPUs (AMD EPYC, AMD EPYC 9755, Intel Xeon).", "r²SCAN+rVV10 relaxation of a molecule in our DFT code, with the learned potential PET-MAD choosing the steps (13 atoms): 17 s on 8 vCPUs (AMD EPYC).", "r²SCAN+rVV10 single point of a molecule in our DFT code, with a search for lower electronic states (13 atoms): 26 s on 8 vCPUs (AMD EPYC).", "r²SCAN+rVV10 search for saddles and their ends in our DFT code, with the learned potential PET-MAD choosing the steps (137 atoms): 623 s on 16 vCPUs (AMD EPYC).", "search for the lowest product with the learned potential PET-MAD and D3(BJ) (137 atoms): 427 s on 16 vCPUs (AMD EPYC).", "rev-vdW-DF2 single point in our DFT code, with a search for lower electronic states, 2 runs (124 to 137 atoms): 115 to 120 s each on 16 vCPUs (AMD EPYC).", "RPBE single point in our DFT code, with a search for lower electronic states, 2 runs (124 to 137 atoms): 228 to 305 s each on 16 vCPUs (AMD EPYC, Intel Xeon).", "HSE06-D3(BJ) single point in our DFT code, with a search for lower electronic states (137 atoms): 38 s on one H100.", "ωB97M-V single point in our DFT code, with a search for lower electronic states (137 atoms): 89 s on one H100.", "rev-vdW-DF2 single point of a molecule in our DFT code, with a search for lower electronic states (13 atoms): 21 s on 8 vCPUs (AMD EPYC).", "RPBE single point of a molecule in our DFT code, with a search for lower electronic states (13 atoms): 12 s on 8 vCPUs (AMD EPYC).", "HSE06-D3(BJ) single point of a molecule in our DFT code, with a search for lower electronic states (13 atoms): 28 s on 8 vCPUs (AMD EPYC).", "ωB97M-V single point of a molecule in our DFT code, with a search for lower electronic states (13 atoms): 71 s on 8 vCPUs (AMD EPYC).", "HSE06-D3(BJ) single point in our DFT code, with a search for lower electronic states (124 atoms): 2,328 s on 16 vCPUs (Intel Xeon).", "a run of our DFT code that needed more memory (124 atoms): 1,418 s on 16 vCPUs (AMD EPYC).", "ωB97M-V single point in our DFT code, with a search for lower electronic states (124 atoms): 3,882 s on 32 vCPUs (Intel Xeon).", "rev-vdW-DF2 single points on 2 structures in our DFT code, with a search for lower electronic states (137 atoms): 326 s on 16 vCPUs (AMD EPYC).", "RPBE single points on 2 structures in our DFT code, with a search for lower electronic states (137 atoms): 426 s on 16 vCPUs (Intel Xeon).", "HSE06-D3(BJ) single points on 2 structures in our DFT code, with a search for lower electronic states (137 atoms): 67 s on one H100.", "ωB97M-V single points on 2 structures in our DFT code, with a search for lower electronic states (137 atoms): 192 s on one H100.", "r²SCAN+rVV10 force constants by finite differences in our DFT code, 3 runs (124 to 137 atoms): 678 to 3,141 s each on 16 vCPUs (AMD EPYC, Intel Xeon).", "r²SCAN+rVV10 force constants by finite differences in our DFT code (13 atoms): 400 s on 8 vCPUs (AMD EPYC)."]}